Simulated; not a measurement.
{"formula": "WMo2Se6", "space_group": "P-6m2", "property": "effective masses", "method": {"name": "r²SCAN+rVV10 without spin–orbit coupling or phonons, as the bare bands' conductivity masses, averaged over each edge's carriers at 300 K", "program": "The DFT code and BoltzTraP2 26.3.1", "known_error": "In our tests against HSE06 with spin–orbit coupling, r²SCAN's mean masses were 8% off for the electrons of 12 semiconductors and 13% off for the holes of nine, which were mostly too light."}, "notes": ["A carrier's mass is the harmonic mean over directions.", "The distance to the next band is the least at one k-point, among the states within 0.1 eV of the edge.", "Spin–orbit coupling on its heavy atoms can change the masses markedly.", "Coordinates of k are in the reciprocal axes of the conventional cell."], "caution": "The crystal's structure or ground state is in some doubt; see the notes after the results.", "values": {"electron_mass_mₑ": 0.66, "electron_masses_by_direction_mₑ": {"in the ab plane": 0.66, "along c": 0.65}, "electron_density_of_states_mass_mₑ": 2.2, "effective_density_of_conduction_states_at_300_K_per_cm3": 8e+19, "conduction_bottom_at": "near k = (0.18, 0.18, 0)", "distance_to_the_next_conduction_band_eV": 0.01, "hole_mass_mₑ": 1.3, "hole_masses_by_direction_mₑ": {"in the ab plane": 0.9, "along c": 7.0}, "hole_density_of_states_mass_mₑ": 1.2, "effective_density_of_valence_states_at_300_K_per_cm3": 3.2e+19, "valence_top_at": "A", "distance_to_the_next_valence_band_eV": 0.21}, "structure": {"cell": {"a": 3.303, "c": 20.28}, "sites": [["W", "1a", 0, 0, 0], ["Mo", "2h", "1/3", "2/3", 0.3235], ["Se", "2g", 0, 0, 0.2417], ["Se", "2g", 0, 0, 0.4052], ["Se", "2h", "1/3", "2/3", 0.0821]], "relaxed_in": "r²SCAN+rVV10", "starting_structure": "a calculated one from the Alexandria database"}, "ground_state": {"method": "r²SCAN+rVV10", "program": "dft", "energy_above_hull_meV_per_atom": 9, "magnetic_order": "none"}, "notes_on_the_results": {"notes": ["The remaining notes are on the crystal's structure and ground state.", "At its size, the gap in r²SCAN+rVV10 is typically 20 to 40% too narrow, by our tests, and can be under half the real one."]}, "run_times": {"this_property": ["r²SCAN+rVV10 single point with band energies (9 atoms, 98 k-points, bands at 40 k-points): 26 s on 4 vCPUs (AMD EPYC).", "r²SCAN+rVV10 single point with band energies, 5 runs (9 atoms, 98 k-points): from 14 s (bands at 115 k-points) to 32 s (bands at 320 k-points) on 16 vCPUs (AMD EPYC), summing to 1.8 min.", "BoltzTraP2, band interpolation and Boltzmann transport (9 atoms, 6 bands, 509 irreducible k-points): 25 s on 4 vCPUs (AMD EPYC).", "Together these used 32 vCPU-minutes."]}}